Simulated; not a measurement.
{"formula": "NaLiTcF6", "space_group": "P-31c", "property": "magnetocrystalline anisotropy and orbital moments", "method": {"name": "r²SCAN with spin–orbit coupling, in the projected form, by second variation", "program": "dft", "known_error": "On insulators with first-row d³ or high-spin d⁵ ions in our tests, it missed the measured anisotropy by up to 0.35 meV per magnetic atom. On eight of those in the DFT code, second variation missed by up to 0.13 meV, which was half of that crystal's measured value, and gave the wrong sign for one with a tiny anisotropy. r²SCAN has no unique form for spins that can tilt. On 60 random magnets with small cells, in the DFT code but with older PAW data and coarser k-meshes, the spin–orbit part in its multicollinear form, which we trust less, differed from the projected form's by a median of 21%, and had the other sign for 6. In the projected form, second variation came within 10% of self-consistent runs for 56 of the 58 of those that had both."}, "notes": ["These values belong to the calculated collinear order, which may well not be the real one, and another order would have others.", "The anisotropy field is 2K/M, the magnetic hardness is √(K/μ₀M²), and the bound on the energy product is for a coercivity as large as that field.", "With 4d and 5d ions we have set three insulators against measurements, whose sizes are uncertain by a factor of two or three. For SrRu₂O₆ and NaOsO₃ r²SCAN gave the measured easy axis, but a smaller size, by up to about five times, or fifteen with canting left out. For (NH₄)₂ReF₆, with rubidium standing in for its ammonium, it gave about twice the size that a powder's susceptibility suggests, and the other sign.", "The anisotropy is for 0 K, and includes the dipolar energy. We haven't tested the orbital moments against measurements.", "The remaining notes are on the crystal's structure and ground state.", "r²SCAN can choose the wrong magnetic order, or give one to a crystal that really has none."], "caution": "The crystal's structure or ground state is in some doubt; see the notes after the results.", "structure": {"cell": {"a": 5.189, "c": 9.749}, "sites": [["Na", "2b", 0, 0, 0], ["Li", "2c", "1/3", "2/3", 0.25], ["Tc", "2d", "2/3", "1/3", 0.25], ["F", "12i", 0.0121, 0.362, 0.6407]], "relaxed_in": "r²SCAN", "starting_structure": "a calculated one from the Alexandria database"}, "values": {"anisotropy_constant_MJ_per_m3": 0.92, "anisotropy_energy_meV_per_magnetic_atom": 0.65, "easy_axis": "c", "direction_is_clear_of_the_known_error": true, "anisotropy_field_T": 7.5, "magnetic_hardness_parameter": 3.49, "bound_on_the_energy_product_kJ_per_m3": 19, "spin_magnetisation_T": 0.31, "orbital_moments_μB": {"spins along c": {"Tc": -0.055, "F": 0.003}, "spins along [1 −1 0]": {"Tc": -0.05, "F": 0.003}}}, "ground_state": {"method": "r²SCAN", "program": "dft", "energy_above_hull_meV_per_atom": 8, "magnetic_order": "ferromagnetic", "kind_of_order_is_decided_in_this_method": false}, "notes_on_the_results": {"notes": ["Spin–orbit coupling is added to the collinear state by second variation. In r²SCAN the spin moments within atomic spheres are Tc 1.75, F 0.07 μB. Without spin–orbit coupling, and on a rough k-mesh, the gap is about 2.9 eV.", "The easy axis is c. Spins at right angles to it, along [1 −1 0], cost 0.65 meV per magnetic atom more, so K = 0.92 MJ/m³.", "In meV per magnetic atom, the energy along [1 −1 0] less that along c is made of +0.65 from spin–orbit coupling in second variation and +0.00 from the dipolar fields between the atoms (without a sample's shape). Half the change in each element's spin–orbit energy is Na +0.00, Li +0.00, Tc +0.65, F +0.01. That splits what two elements cause together equally between them, and would add up to the first part if second order were exact.", "Orbital moments are means over a site's atoms, projected on orthogonalised (Löwdin) atomic orbitals, in second variation, and positive where parallel to the atom's spin.", "The dipolar part is summed over the spin density of the run without spin–orbit coupling. It leaves out each atom's field on itself, taking an atom to be all the points that lie nearest to it.", "In its projected form, r²SCAN sees the spin density only along the direction that is being tested, so a tilt of the spins away from that direction has no exchange field.", "The finest k-mesh has 384 points, with a smearing of 0.05 eV. The directions are compared by their free energies at that smearing. The PAW data and the cutoff, of 627 eV, are the defaults of the DFT code.", "The remaining notes are on the crystal's structure and ground state.", "The magnetic order is undecided, since the lowest states are too close to rank with confidence.", "Without a U, the gap in r²SCAN of a compound with moments on an open d shell can be several times too narrow."]}, "run_times": {"this_property": ["r²SCAN single point (18 atoms, 48 k-points, spin-polarised): 20 s on 4 vCPUs (Intel Xeon).", "NumPy and SciPy, dipolar sum over the spin density: 21 s on 4 vCPUs (Intel Xeon).", "r²SCAN single point with force-theorem magnetic anisotropy, continued from the converged state (18 atoms, 48 k-points, 384-point k-mesh for the non-self-consistent bands, spin-polarised): 1.9 min on 4 vCPUs (Intel Xeon).", "Together these used 10 vCPU-minutes."]}}